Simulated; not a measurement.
{"formula": "CeRh3", "space_group": "Pm-3m", "property": "the formation energy and the cohesive energy", "method": {"name": "the RPA on formation and cohesion, starting from the crystal as relaxed in r²SCAN", "program": "VASP 6.6.1", "as_run": ["VASP calculated the energy by the RPA, with exact exchange, on r²SCAN's orbitals, for the structure that r²SCAN relaxed, and moved no atom."], "by_quantity": ["formation energy: RPA"], "in_general": "Exact exchange plus correlation in the random-phase approximation (RPA), on r²SCAN's orbitals, for the relaxed crystal, its elements and most free atoms, without vibrations. It takes metals and magnets. In our tests it missed 41 measured formation enthalpies by 0.05 eV per atom on average, and r²SCAN by 0.07. Twelve light insulators' cohesive energies were 0.1 to 0.4 eV per atom below the measurements in Goldzak et al. (2022). VASP gives the exchange and correlation energies. In a second check, our DFT code repeats them for the crystal and most elements, but no free atom. Our own scripts combine and extrapolate runs with several cutoffs, k-meshes, boxes and frozen cores.", "caveats": ["The error is judged from the changes with the k-mesh and from tests against a second program. It leaves out the RPA's own error.", "The RPA's orbitals, r²SCAN's and not PBEsol's, were chosen here partly because they matched measured energies and volumes slightly better, in tests that may have included this crystal."]}, "notes": ["VASP calculated the energy by the RPA, with exact exchange, on r²SCAN's orbitals, for the structure that r²SCAN relaxed, and moved no atom.", "The error is judged from the changes with the k-mesh and from tests against a second program. It leaves out the RPA's own error. Between two forms of one formula the elements cancel, which usually leaves an error of 0.01 to 0.025 eV per atom. The calculations went as far as 125 k-points for CeRh₃."], "values": {"formation_energy_by_the_RPA_in_eV_per_atom": -0.63, "cohesive_energy_by_the_RPA_in_eV_per_atom": null}, "structure": {"cell": {"a": 4.032}, "sites": [["Ce", "1a", 0, 0, 0], ["Rh", "3c", 0, 0.5, 0.5]], "relaxed_in": "r²SCAN", "starting_structure": "a measured one from the Crystallography Open Database"}, "notes_on_the_results": {"notes": ["Formation energy by the RPA: −0.63 ± 0.04 eV per atom, from fcc Ce (space group Fm-3m) and fcc Rh (space group Fm-3m), whose energies were found beforehand. Solid Ce and Rh are as r²SCAN+rVV10 relaxed them.", "r²SCAN itself gives a formation energy of −0.656 eV per atom.", "There is no cohesive energy by the RPA, since this set-up has no energy for a free atom of Ce. r²SCAN itself gives a cohesive energy of 5.73 eV per atom."], "on_the_method": {"uncertainty_of_the_calculation": {"formation energy": "0.04 eV per atom"}}}, "run_times": {"this_calculation": ["Choice of k-meshes: 1 s on 4 vCPUs (AMD EPYC).", "VASP, r²SCAN ground state (4 atoms, 18×18×18 k-mesh): 4.4 min on 16 vCPUs (AMD EPYC).", "VASP, RPA@r²SCAN total energy with its ground state (4 atoms, 3×3×3 k-mesh, 460 eV cutoff, all bands, 307 eV response cutoff): 9.4 min on 32 vCPUs (AMD EPYC).", "VASP, RPA@r²SCAN total energy at reduced cutoffs with its ground state, 2 runs (4 atoms, 380 eV cutoff, bands to 217 eV, 148 eV response cutoff): 96 s (3×3×3 k-mesh) and 7.5 min (4×4×4 k-mesh) on 16 vCPUs (AMD EPYC).", "VASP, RPA@r²SCAN total energy at reduced cutoffs with its ground state (4 atoms, 5×5×5 k-mesh, 380 eV cutoff, bands to 217 eV, 148 eV response cutoff): 9.6 min on 32 vCPUs (AMD EPYC).", "Together these used 14 vCPU-hours."]}}